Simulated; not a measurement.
{"formula": "Mg3Pd2Zn7", "space_group": "R-3m", "property": "electric field gradients and quadrupole couplings", "method": {"name": "r²SCAN", "program": "dft", "known_error": "In our tests on 74 crystals, 83 quadrupole couplings of various elements lay typically 10% from the measured ones, and within 25% four times in five, though small ones can be far off."}, "notes": ["The gradients are for atoms at rest. Vzz is the tensor's principal value of largest size. A coupling is the size of eQVzz/h, for the isotope's tabulated quadrupole moment Q (Stone, IAEA, INDC(NDS)-0833, 2021). A site's number counts its element's sites in the structure's order."], "caution": "Some of these results are doubtful; see the notes after them.", "values": {"sites": {"Mg1": {"Vzz_1e21_V_per_m2": 2.09, "asymmetry": 0.0, "isotope": "25Mg", "quadrupole_coupling_size_MHz": 10.1, "highest_NQR_line_MHz": 3.02}, "Mg2": {"Vzz_1e21_V_per_m2": 0.32, "asymmetry": 0.0, "isotope": "25Mg", "quadrupole_coupling_size_MHz": 1.56, "highest_NQR_line_MHz": 0.468}, "Pd": {"Vzz_1e21_V_per_m2": null}, "Zn1": {"Vzz_1e21_V_per_m2": -1.57, "asymmetry": 0.0, "Vzz_axis": "along c", "isotope": "67Zn", "quadrupole_coupling_size_MHz": 4.65, "highest_NQR_line_MHz": 1.39}, "Zn2": {"Vzz_1e21_V_per_m2": 4.33, "asymmetry": 0.26, "Vzz_axis": "at right angles to c", "isotope": "67Zn", "quadrupole_coupling_size_MHz": 12.8, "highest_NQR_line_MHz": 3.78}}}, "structure": {"cell": {"a": 5.103, "c": 25.586}, "sites": [["Mg", "3a", 0, 0, 0], ["Mg", "6c", 0, 0, 0.1461], ["Pd", "6c", 0, 0, 0.3335], ["Zn", "3b", 0, 0, 0.5], ["Zn", "18h", 0.1654, 0.8346, 0.25]], "relaxed_in": "r²SCAN", "starting_structure": "a calculated one from the Alexandria database"}, "ground_state": {"method": "r²SCAN", "program": "dft", "energy_above_hull_meV_per_atom": 81, "magnetic_order": "none"}, "notes_on_the_results": {"notes": ["In 10²¹ V/m², Vzz comes out as under 0.005 in size at Pd. That isn't given as a value, since it changes much with the k-points.", "At Zn1, a coarser mesh of k-points changes the gradient by 12%.", "At Mg1 and Mg2, a coarser mesh of k-points may change the gradient by up to a quarter, or by 0.04 × 10²¹ V/m² where it is small."]}, "run_times": {"this_property": ["r²SCAN single point with electric field gradients (12 atoms, 1,323 k-points): 14 s on 16 vCPUs (AMD EPYC).", "r²SCAN single point with electric field gradients (12 atoms, 500 k-points): 22 s on 4 vCPUs (AMD EPYC).", "Together these used 5.2 vCPU-minutes."]}}